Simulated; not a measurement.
{"material": "amorphous Zr₀.₉P₀.₁O₂.₀₅ on Ge", "family": "amorphous insulators on silicon, germanium and other cubic channels", "design": {"channel": "Ge", "host": "Zr", "guest": "P", "share": 0.1, "nitrogen": 0}, "what": "one periodic stack of amorphous Zr₀.₉P₀.₁O₂.₀₅ and Ge(001), with two interfaces", "formula": "Zr36Ge88O98P4", "method": "A stack is periodic, with two abrupt interfaces on Ge(001), and has no native oxide, interlayer, hydrogen or fixed charge. The insulator has just enough extra anions to take the electrons of the faces' cut bonds. The insulator was melted and quenched between the faces by the learned potential PET-MAD, with every mass set to 25 u, under restraints that keep the channel whole, its back bonds free of anions, the anions apart and the film unpolarised. Then r²SCAN relaxed it for up to about eight steps at one k-point, with the channel's inner planes held, and lined up the two sides by the potentials at their atoms. The insulator's edges are medians over 6 cells of the glass alone, which PET-MAD quenched and r²SCAN relaxed. They are from PBE0 with 1/ε∞ of exact exchange, in one snapshot of PET-MAD's zero-point and 300 K vibrations. The channel's edges are HSE06's at r²SCAN's lattice, with the valence edge raised as spin–orbit coupling raises r²SCAN's. The code is our DFT code, but for the channel's lattice and spin–orbit shift and the glass's ε∞, which are VASP's.", "check_against_measurements": {"summary": "This method failed its check, against internal photoemission from one group on 12 channels and photoemission from seven groups on silicon. Between channels, a change in the insulator's conduction edge over the channel's valence edge was 0.68 eV off (root mean square), where 0.5 was allowed and predicting no change gives 0.70. A change of insulator was 0.69 eV off for electrons, against 0.64, and 0.87 for holes, against 0.92. Without silica, both were about twice as far off as predicting no change. Against internal photoemission, the conduction edges of insulators other than silica lay 0.5 eV too low on silicon, on average, and 0.5 eV too high on germanium. Barriers for holes were 0.7 eV too high on average, and Al₂O₃'s and HfO₂'s on silicon 0.9 to 2.3 eV too high. Nine of the alloy channels weren't compared, SiGe among them. The channel's gap, which the barrier for electrons subtracts, is unchecked, as are the density, the permittivity and the bonds.", "properties": {}}, "caveats": ["The potential feels no long-range field, and it sets where the ions near the interface end up, and so the interface's dipole. Melting eight pairs again in r²SCAN moved their mean barriers by up to 0.7 eV, and the standard errors leave that out.", "A stack has a gap if r²SCAN gives it over 0.3 eV at its one k-point. The others are averaged in, and the mean is unsound if they are the majority.", "By our own rule, a cell is partly crystallised if its cations' strongest Bragg peak is over half a perfect crystal's. Glassy ones have 0.15 to 0.4 of it, and some lie between.", "The hybrid's gaps of these glasses can miss those of real films by about 2 eV either way. Silica's is 9.9 eV against a measured 8.9 (Afanas'ev and Stesmans, 2000)."], "this_stack": {"electron_barrier_ev": 1.79, "hole_barrier_ev": 3.388, "r2scan_gap_at_one_k_point_ev": 0.89}, "mean_of_all_stacks": {"electron_barrier_ev": 2.215, "hole_barrier_ev": 2.963, "percent_with_a_gap": 100.0}, "partly_crystallised": false, "strongest_bragg_peak_of_the_cations": 0.219, "mean_atom_of_the_channel_faces": {"bonds_to_insulator_anions": 2.062, "bonds_to_insulator_cations": 0.0, "bonds_along_the_face": 0.0, "share_with_under_four_bonds": 0.0}, "largest_force_left_ev_angstrom": 0.093, "quench_ps": 14.4, "structure_from_learned_potential": {"lattice_angstrom": [[11.361, 0.0, 0.0], [0.0, 11.361, 0.0], [0.0, 0.0, 30.788]], "sites_fractional": [["Ge", 0.9942, 0.985, 0.4571], ["Ge", 0.2486, 0.2719, 0.4617], ["Ge", 0.9813, 0.4932, 0.4599], ["Ge", 0.2759, 0.7692, 0.4581], ["Ge", 0.4815, 0.9846, 0.4622], ["Ge", 0.767, 0.279, 0.4586], ["Ge", 0.4743, 0.4758, 0.4666], ["Ge", 0.73, 0.7548, 0.4612], ["Ge", 0.1218, 0.3853, 0.4134], ["Ge", 0.3706, 0.1296, 0.4188], ["Ge", 0.1277, 0.8699, 0.4131], ["Ge", 0.3821, 0.6213, 0.4163], ["Ge", 0.6165, 0.3793, 0.4162], ["Ge", 0.8716, 0.1242, 0.416], ["Ge", 0.6209, 0.8851, 0.4135], ["Ge", 0.8695, 0.6355, 0.417], ["Ge", 0.9992, 0.2498, 0.3701], ["Ge", 0.2505, 0.0027, 0.3701], ["Ge", 0.9995, 0.7482, 0.3692], ["Ge", 0.2533, 0.5043, 0.3693], ["Ge", 0.4985, 0.2488, 0.3706], ["Ge", 0.7503, 0.0033, 0.3689], ["Ge", 0.5022, 0.7493, 0.3696], ["Ge", 0.7476, 0.5038, 0.3707], ["Ge", 0.125, 0.125, 0.3229], ["Ge", 0.375, 0.375, 0.3229], ["Ge", 0.125, 0.625, 0.3229], ["Ge", 0.375, 0.875, 0.3229], ["Ge", 0.625, 0.125, 0.3229], ["Ge", 0.875, 0.375, 0.3229], ["Ge", 0.625, 0.625, 0.3229], ["Ge", 0.875, 0.875, 0.3229], ["Ge", 0.0, 0.0, 0.2767], ["Ge", 0.25, 0.25, 0.2767], ["Ge", 0.0, 0.5, 0.2767], ["Ge", 0.25, 0.75, 0.2767], ["Ge", 0.5, 0.0, 0.2767], ["Ge", 0.75, 0.25, 0.2767], ["Ge", 0.5, 0.5, 0.2767], ["Ge", 0.75, 0.75, 0.2767], ["Ge", 0.125, 0.375, 0.2306], ["Ge", 0.375, 0.125, 0.2306], ["Ge", 0.125, 0.875, 0.2306], ["Ge", 0.375, 0.625, 0.2306], ["Ge", 0.625, 0.375, 0.2306], ["Ge", 0.875, 0.125, 0.2306], ["Ge", 0.625, 0.875, 0.2306], ["Ge", 0.875, 0.625, 0.2306], ["Ge", 0.0, 0.25, 0.1845], ["Ge", 0.25, 0.0, 0.1845], ["Ge", 0.0, 0.75, 0.1845], ["Ge", 0.25, 0.5, 0.1845], ["Ge", 0.5, 0.25, 0.1845], ["Ge", 0.75, 0.0, 0.1845], ["Ge", 0.5, 0.75, 0.1845], ["Ge", 0.75, 0.5, 0.1845], ["Ge", 0.125, 0.125, 0.1384], ["Ge", 0.375, 0.375, 0.1384], ["Ge", 0.125, 0.625, 0.1384], ["Ge", 0.375, 0.875, 0.1384], ["Ge", 0.625, 0.125, 0.1384], ["Ge", 0.875, 0.375, 0.1384], ["Ge", 0.625, 0.625, 0.1384], ["Ge", 0.875, 0.875, 0.1384], ["Ge", 0.9924, 0.0142, 0.0893], ["Ge", 0.2437, 0.251, 0.0905], ["Ge", 0.0011, 0.5047, 0.0902], ["Ge", 0.2405, 0.7564, 0.0918], ["Ge", 0.5002, 0.0054, 0.0899], ["Ge", 0.7518, 0.2509, 0.0915], ["Ge", 0.4996, 0.5039, 0.0962], ["Ge", 0.7482, 0.7549, 0.0912], ["Ge", 0.1223, 0.3775, 0.042], ["Ge", 0.3695, 0.1259, 0.0438], ["Ge", 0.1237, 0.8914, 0.0439], ["Ge", 0.367, 0.6178, 0.0539], ["Ge", 0.6293, 0.3922, 0.0504], ["Ge", 0.8438, 0.1141, 0.0393], ["Ge", 0.6256, 0.8768, 0.042], ["Ge", 0.8772, 0.6404, 0.0452], ["Ge", 0.9571, 0.2801, 0.0037], ["Ge", 0.2874, 0.9674, 0.9965], ["Ge", 0.973, 0.7926, 0.9999], ["Ge", 0.2796, 0.4829, 0.001], ["Ge", 0.4817, 0.2852, 0.0107], ["Ge", 0.7223, 0.9285, 0.9688], ["Ge", 0.4867, 0.74, 0.0081], ["Ge", 0.7607, 0.508, 0.9986], ["O", 0.005, 0.2481, 0.9491], ["Zr", 0.3007, 0.7, 0.5684], ["O", 0.7742, 0.0552, 0.5529], ["Zr", 0.006, 0.3096, 0.6329], ["O", 0.0077, 0.5316, 0.5141], ["Zr", 0.7189, 0.9578, 0.8618], ["O", 0.6225, 0.6407, 0.4705], ["Zr", 0.371, 0.7713, 0.7345], ["O", 0.9176, 0.1565, 0.7951], ["O", 0.6601, 0.7984, 0.8338], ["O", 0.1128, 0.024, 0.8262], ["Zr", 0.6144, 0.5883, 0.705], ["Zr", 0.8519, 0.8963, 0.5519], ["O", 0.9546, 0.2141, 0.5748], ["Zr", 0.6148, 0.6332, 0.5374], ["Zr", 0.6963, 0.6756, 0.8931], ["P", 0.5873, 0.3549, 0.7832], ["O", 0.8739, 0.0194, 0.8777], ["O", 0.6927, 0.0641, 0.9314], ["Zr", 0.7235, 0.3038, 0.6887], ["O", 0.9374, 0.3068, 0.8679], ["O", 0.9979, 0.9861, 0.7257], ["O", 0.9031, 0.891, 0.4881], ["O", 0.3802, 0.156, 0.6699], ["Zr", 0.3073, 0.9943, 0.6378], ["Zr", 0.8185, 0.5253, 0.7885], ["O", 0.2754, 0.9881, 0.9413], ["Zr", 0.3843, 0.4987, 0.8163], ["Zr", 0.7552, 0.113, 0.7736], ["O", 0.6275, 0.7706, 0.6929], ["O", 0.6896, 0.6436, 0.7631], ["O", 0.3141, 0.126, 0.854], ["Zr", 0.2815, 0.3743, 0.5582], ["O", 0.5747, 0.405, 0.6673], ["O", 0.1136, 0.2537, 0.8176], ["O", 0.2542, 0.8268, 0.6146], ["O", 0.9693, 0.4272, 0.7939], ["O", 0.8285, 0.8272, 0.7206], ["O", 0.3829, 0.8446, 0.9896], ["O", 0.5233, 0.1901, 0.9039], ["Zr", 0.7745, 0.2246, 0.57], ["O", 0.3583, 0.4961, 0.8776], ["Zr", 0.9858, 0.1332, 0.8554], ["O", 0.7664, 0.6194, 0.6603], ["O", 0.9705, 0.4871, 0.621], ["O", 0.8917, 0.7585, 0.5944], ["O", 0.0006, 0.7157, 0.6714], ["O", 0.6424, 0.0045, 0.7371], ["Zr", 0.2352, 0.9685, 0.8804], ["P", 0.0077, 0.0153, 0.6777], ["O", 0.3555, 0.6741, 0.7985], ["O", 0.0824, 0.066, 0.4927], ["O", 0.6118, 0.1783, 0.5934], ["O", 0.8562, 0.7431, 0.8805], ["P", 0.633, 0.1892, 0.932], ["O", 0.1661, 0.3345, 0.903], ["O", 0.6022, 0.2486, 0.7521], ["O", 0.6688, 0.1247, 0.8305], ["Zr", 0.6861, 0.8306, 0.7621], ["O", 0.1203, 0.1195, 0.9038], ["O", 0.9903, 0.5124, 0.8981], ["O", 0.4408, 0.6354, 0.7062], ["O", 0.5286, 0.6484, 0.8683], ["O", 0.54, 0.0173, 0.5132], ["O", 0.1341, 0.6097, 0.848], ["O", 0.3719, 0.8818, 0.4768], ["Zr", 0.0153, 0.6949, 0.8943], ["O", 0.1905, 0.7727, 0.7445], ["O", 0.7871, 0.9493, 0.7974], ["O", 0.2409, 0.708, 0.508], ["O", 0.6813, 0.8469, 0.9209], ["Zr", 0.4839, 0.1382, 0.8418], ["O", 0.1196, 0.8341, 0.8756], ["O", 0.524, 0.6664, 0.9586], ["O", 0.7191, 0.2822, 0.9171], ["Zr", 0.4947, 0.2618, 0.6377], ["O", 0.1485, 0.1885, 0.7393], ["O", 0.4015, 0.3936, 0.9814], ["O", 0.7037, 0.8844, 0.603], ["O", 0.127, 0.9594, 0.6625], ["O", 0.4085, 0.1181, 0.7754], ["Zr", 0.8447, 0.4161, 0.904], ["O", 0.478, 0.7169, 0.5646], ["Zr", 0.0023, 0.7941, 0.7379], ["Zr", 0.0056, 0.2758, 0.7557], ["Zr", 0.9396, 0.5899, 0.5696], ["Zr", 0.1004, 0.1225, 0.5533], ["O", 0.1532, 0.31, 0.5986], ["Zr", 0.3859, 0.6336, 0.9167], ["Zr", 0.0651, 0.819, 0.617], ["O", 0.7756, 0.5329, 0.8556], ["O", 0.7247, 0.7878, 0.5192], ["Zr", 0.2221, 0.1259, 0.7935], ["O", 0.101, 0.6837, 0.5799], ["O", 0.1918, 0.253, 0.5156], ["O", 0.2349, 0.0757, 0.5884], ["O", 0.7704, 0.4623, 0.7203], ["O", 0.8646, 0.397, 0.9789], ["O", 0.2161, 0.2165, 0.9715], ["O", 0.3469, 0.383, 0.4849], ["Zr", 0.182, 0.7593, 0.8158], ["O", 0.0125, 0.7842, 0.7998], ["O", 0.3034, 0.8989, 0.8185], ["Zr", 0.7767, 0.8001, 0.6569], ["O", 0.8111, 0.3053, 0.6318], ["O", 0.2596, 0.5806, 0.9579], ["O", 0.7117, 0.3778, 0.7992], ["O", 0.464, 0.9776, 0.6135], ["O", 0.7245, 0.2796, 0.5134], ["O", 0.8747, 0.897, 0.9741], ["Zr", 0.468, 0.805, 0.8373], ["Zr", 0.4856, 0.0745, 0.7187], ["O", 0.2934, 0.5326, 0.5808], ["O", 0.0357, 0.7166, 0.9569], ["O", 0.5039, 0.8353, 0.771], ["O", 0.5296, 0.4631, 0.7617], ["O", 0.5952, 0.2068, 0.9795], ["O", 0.4997, 0.3267, 0.8203], ["O", 0.6088, 0.168, 0.6772], ["O", 0.0197, 0.9508, 0.5707], ["O", 0.8384, 0.2189, 0.7262], ["O", 0.3811, 0.9335, 0.7013], ["O", 0.9997, 0.3837, 0.6961], ["O", 0.5145, 0.494, 0.5209], ["O", 0.5198, 0.9699, 0.8582], ["O", 0.9156, 0.9434, 0.6511], ["P", 0.1379, 0.2308, 0.9334], ["O", 0.7423, 0.5543, 0.9424], ["Zr", 0.0984, 0.4222, 0.8488], ["O", 0.2372, 0.4361, 0.8017], ["Zr", 0.92, 0.5487, 0.6857], ["O", 0.8963, 0.3636, 0.4641], ["O", 0.0063, 0.1442, 0.6646], ["O", 0.3446, 0.7839, 0.8874], ["Zr", 0.5931, 0.0046, 0.5743], ["O", 0.412, 0.2981, 0.5836], ["O", 0.9339, 0.6186, 0.7455], ["O", 0.767, 0.5651, 0.5598]]}, "structure_after_r2scan": {"lattice_angstrom": [[11.361, 0.0, 0.0], [0.0, 11.361, 0.0], [0.0, 0.0, 30.788]], "sites_fractional": [["Ge", 0.9952, 0.9774, 0.4556], ["Ge", 0.2564, 0.2649, 0.4596], ["Ge", 0.9822, 0.4829, 0.4585], ["Ge", 0.2756, 0.7643, 0.4574], ["Ge", 0.4827, 0.9768, 0.4614], ["Ge", 0.7693, 0.2724, 0.458], ["Ge", 0.4791, 0.4726, 0.4655], ["Ge", 0.73, 0.7436, 0.4593], ["Ge", 0.1237, 0.3772, 0.4135], ["Ge", 0.3761, 0.1244, 0.4181], ["Ge", 0.1288, 0.8654, 0.4124], ["Ge", 0.3817, 0.6174, 0.4166], ["Ge", 0.6194, 0.3743, 0.4163], ["Ge", 0.8726, 0.119, 0.4163], ["Ge", 0.6225, 0.8784, 0.4134], ["Ge", 0.8728, 0.629, 0.4168], ["Ge", 0.9976, 0.2466, 0.3694], ["Ge", 0.2508, 0.0009, 0.3695], ["Ge", 0.9985, 0.7461, 0.3683], ["Ge", 0.2519, 0.5017, 0.3689], ["Ge", 0.4993, 0.2477, 0.3695], ["Ge", 0.7494, 0.0013, 0.3683], ["Ge", 0.5003, 0.7461, 0.3689], ["Ge", 0.747, 0.5016, 0.3701], ["Ge", 0.125, 0.125, 0.3229], ["Ge", 0.375, 0.375, 0.3229], ["Ge", 0.125, 0.625, 0.3229], ["Ge", 0.375, 0.875, 0.3229], ["Ge", 0.625, 0.125, 0.3229], ["Ge", 0.875, 0.375, 0.3229], ["Ge", 0.625, 0.625, 0.3229], ["Ge", 0.875, 0.875, 0.3229], ["Ge", 0.0, 0.0, 0.2767], ["Ge", 0.25, 0.25, 0.2767], ["Ge", 0.0, 0.5, 0.2767], ["Ge", 0.25, 0.75, 0.2767], ["Ge", 0.5, 0.0, 0.2767], ["Ge", 0.75, 0.25, 0.2767], ["Ge", 0.5, 0.5, 0.2767], ["Ge", 0.75, 0.75, 0.2767], ["Ge", 0.125, 0.375, 0.2306], ["Ge", 0.375, 0.125, 0.2306], ["Ge", 0.125, 0.875, 0.2306], ["Ge", 0.375, 0.625, 0.2306], ["Ge", 0.625, 0.375, 0.2306], ["Ge", 0.875, 0.125, 0.2306], ["Ge", 0.625, 0.875, 0.2306], ["Ge", 0.875, 0.625, 0.2306], ["Ge", 0.0, 0.25, 0.1845], ["Ge", 0.25, 0.0, 0.1845], ["Ge", 0.0, 0.75, 0.1845], ["Ge", 0.25, 0.5, 0.1845], ["Ge", 0.5, 0.25, 0.1845], ["Ge", 0.75, 0.0, 0.1845], ["Ge", 0.5, 0.75, 0.1845], ["Ge", 0.75, 0.5, 0.1845], ["Ge", 0.125, 0.125, 0.1384], ["Ge", 0.375, 0.375, 0.1384], ["Ge", 0.125, 0.625, 0.1384], ["Ge", 0.375, 0.875, 0.1384], ["Ge", 0.625, 0.125, 0.1384], ["Ge", 0.875, 0.375, 0.1384], ["Ge", 0.625, 0.625, 0.1384], ["Ge", 0.875, 0.875, 0.1384], ["Ge", 0.9936, 0.0109, 0.09], ["Ge", 0.2461, 0.248, 0.0912], ["Ge", 0.0036, 0.5003, 0.0908], ["Ge", 0.2417, 0.753, 0.0931], ["Ge", 0.503, 0.0019, 0.0896], ["Ge", 0.7548, 0.2482, 0.0912], ["Ge", 0.5009, 0.5013, 0.0958], ["Ge", 0.752, 0.7501, 0.0924], ["Ge", 0.1232, 0.3714, 0.0424], ["Ge", 0.3678, 0.1201, 0.0443], ["Ge", 0.1225, 0.883, 0.0455], ["Ge", 0.3615, 0.6111, 0.0542], ["Ge", 0.6275, 0.3848, 0.0494], ["Ge", 0.843, 0.1034, 0.0393], ["Ge", 0.6297, 0.8672, 0.0426], ["Ge", 0.8754, 0.63, 0.0461], ["Ge", 0.9625, 0.2656, 0.0066], ["Ge", 0.2843, 0.9597, 0.9992], ["Ge", 0.9767, 0.7772, 0.0022], ["Ge", 0.2777, 0.4755, 0.0008], ["Ge", 0.4807, 0.2755, 0.0106], ["Ge", 0.7268, 0.9021, 0.9687], ["Ge", 0.4846, 0.734, 0.0118], ["Ge", 0.7608, 0.4962, 0.9988], ["O", 0.0035, 0.2509, 0.9483], ["Zr", 0.3088, 0.682, 0.567], ["O", 0.7792, 0.0314, 0.5519], ["Zr", 0.0144, 0.2847, 0.6305], ["O", 0.0186, 0.5239, 0.512], ["Zr", 0.7275, 0.9298, 0.8615], ["O", 0.624, 0.6291, 0.4702], ["Zr", 0.3807, 0.7409, 0.7338], ["O", 0.9263, 0.1253, 0.7942], ["O", 0.673, 0.767, 0.8334], ["O", 0.1217, 0.993, 0.8298], ["Zr", 0.6257, 0.559, 0.7041], ["Zr", 0.8623, 0.8769, 0.5499], ["O", 0.9614, 0.1896, 0.5734], ["Zr", 0.6225, 0.6217, 0.5371], ["Zr", 0.717, 0.6451, 0.8886], ["P", 0.5956, 0.3256, 0.7822], ["O", 0.8772, 0.9969, 0.8796], ["O", 0.6906, 0.0375, 0.9337], ["Zr", 0.7318, 0.2728, 0.6866], ["O", 0.9454, 0.2802, 0.8668], ["O", 0.002, 0.9614, 0.7251], ["O", 0.908, 0.8782, 0.4865], ["O", 0.3864, 0.1307, 0.6721], ["Zr", 0.3148, 0.9701, 0.6382], ["Zr", 0.8306, 0.493, 0.7873], ["O", 0.2592, 0.961, 0.9437], ["Zr", 0.3942, 0.4688, 0.8169], ["Zr", 0.7629, 0.0833, 0.7728], ["O", 0.6381, 0.7417, 0.6928], ["O", 0.7027, 0.6133, 0.7622], ["O", 0.3238, 0.0903, 0.856], ["Zr", 0.2943, 0.3565, 0.556], ["O", 0.583, 0.3714, 0.6661], ["O", 0.1223, 0.2214, 0.8172], ["O", 0.2631, 0.8056, 0.614], ["O", 0.9802, 0.393, 0.7911], ["O", 0.8374, 0.8001, 0.7198], ["O", 0.3992, 0.8552, 0.9943], ["O", 0.5341, 0.1688, 0.9023], ["Zr", 0.7798, 0.2009, 0.5678], ["O", 0.3699, 0.474, 0.8778], ["Zr", 0.9915, 0.1048, 0.8549], ["O", 0.7742, 0.5914, 0.6596], ["O", 0.9775, 0.4606, 0.6192], ["O", 0.9014, 0.7377, 0.5924], ["O", 0.0033, 0.6893, 0.6691], ["O", 0.649, 0.9747, 0.7375], ["Zr", 0.2439, 0.9341, 0.8821], ["P", 0.0148, 0.9902, 0.6772], ["O", 0.3634, 0.6441, 0.7991], ["O", 0.0829, 0.0541, 0.4925], ["O", 0.621, 0.1518, 0.5926], ["O", 0.877, 0.7166, 0.881], ["P", 0.6371, 0.165, 0.9337], ["O", 0.1764, 0.3104, 0.902], ["O", 0.6086, 0.2187, 0.7514], ["O", 0.6772, 0.0962, 0.83], ["Zr", 0.6958, 0.8006, 0.7613], ["O", 0.114, 0.1011, 0.9062], ["O", 0.0042, 0.4814, 0.9014], ["O", 0.452, 0.6061, 0.7059], ["O", 0.5402, 0.6254, 0.8708], ["O", 0.5409, 0.0015, 0.5134], ["O", 0.1346, 0.5784, 0.8452], ["O", 0.367, 0.8807, 0.4756], ["Zr", 0.031, 0.6618, 0.8979], ["O", 0.2001, 0.7406, 0.743], ["O", 0.7952, 0.9205, 0.7974], ["O", 0.2455, 0.7016, 0.508], ["O", 0.6949, 0.8176, 0.9205], ["Zr", 0.4927, 0.1088, 0.8415], ["O", 0.1325, 0.7971, 0.8752], ["O", 0.519, 0.6499, 0.9644], ["O", 0.7309, 0.2532, 0.9209], ["Zr", 0.5013, 0.2292, 0.6367], ["O", 0.1591, 0.1511, 0.7399], ["O", 0.3979, 0.383, 0.9815], ["O", 0.7119, 0.8589, 0.6031], ["O", 0.134, 0.9316, 0.6634], ["O", 0.4155, 0.0877, 0.7766], ["Zr", 0.8651, 0.3807, 0.9101], ["O", 0.4857, 0.7086, 0.5641], ["Zr", 0.0119, 0.7667, 0.7351], ["Zr", 0.0151, 0.2412, 0.7533], ["Zr", 0.9489, 0.5692, 0.5683], ["Zr", 0.1124, 0.1071, 0.5522], ["O", 0.1606, 0.2861, 0.595], ["Zr", 0.3982, 0.6114, 0.9184], ["Zr", 0.0728, 0.7988, 0.6153], ["O", 0.7945, 0.5067, 0.8535], ["O", 0.7284, 0.7755, 0.5178], ["Zr", 0.231, 0.0919, 0.7948], ["O", 0.1106, 0.6601, 0.5806], ["O", 0.2062, 0.2336, 0.5137], ["O", 0.2408, 0.053, 0.5899], ["O", 0.78, 0.4319, 0.7184], ["O", 0.8669, 0.3829, 0.9833], ["O", 0.2055, 0.1971, 0.9738], ["O", 0.352, 0.3767, 0.4842], ["Zr", 0.1865, 0.7283, 0.814], ["O", 0.0208, 0.7624, 0.7968], ["O", 0.3106, 0.8661, 0.8184], ["Zr", 0.7866, 0.7728, 0.6556], ["O", 0.8201, 0.2772, 0.6305], ["O", 0.259, 0.5658, 0.955], ["O", 0.7198, 0.348, 0.7984], ["O", 0.473, 0.9674, 0.6143], ["O", 0.7225, 0.255, 0.5122], ["O", 0.8802, 0.8817, 0.9761], ["Zr", 0.478, 0.7757, 0.8375], ["Zr", 0.4931, 0.0474, 0.719], ["O", 0.3041, 0.514, 0.5794], ["O", 0.0403, 0.6974, 0.96], ["O", 0.5135, 0.8017, 0.7713], ["O", 0.5391, 0.4343, 0.7609], ["O", 0.5896, 0.1874, 0.9795], ["O", 0.5083, 0.2976, 0.8196], ["O", 0.6177, 0.1363, 0.6767], ["O", 0.0293, 0.9294, 0.5697], ["O", 0.845, 0.1887, 0.7256], ["O", 0.3912, 0.9046, 0.7017], ["O", 0.0087, 0.3542, 0.6947], ["O", 0.519, 0.4859, 0.5205], ["O", 0.5311, 0.9404, 0.8578], ["O", 0.9231, 0.9192, 0.6502], ["P", 0.1358, 0.214, 0.9335], ["O", 0.7486, 0.5296, 0.9409], ["Zr", 0.1053, 0.3919, 0.847], ["O", 0.2477, 0.4026, 0.8031], ["Zr", 0.9281, 0.5196, 0.6843], ["O", 0.8921, 0.3609, 0.4705], ["O", 0.0163, 0.119, 0.6642], ["O", 0.3599, 0.7655, 0.8902], ["Zr", 0.6004, 0.9767, 0.5728], ["O", 0.4202, 0.2779, 0.5836], ["O", 0.9454, 0.5894, 0.744], ["O", 0.7753, 0.5504, 0.5585]]}, "definitions": "The barrier for holes is the channel's valence edge less the insulator's, and that for electrons is the insulator's conduction edge less the channel's. By our own rule, the glass's valence edge passes over one filled level for every 20 anions, which in oxides usually puts it 0.2 to 0.7 eV under the highest, and with nitrogen can put it further. Its conduction edge passes over up to as many empty levels that are spread over fewer than ten atoms.", "run_times": ["r²SCAN and HSE06 on the channel's crystal in our DFT code (8 atoms): 44 s on 16 vCPUs (Intel Xeon).", "melt, quench and vibrations of the glass with PET-MAD, 6 runs (107 atoms): 3,050 to 3,135 s each on 4 vCPUs (AMD EPYC).", "r²SCAN relaxation of the glass in our DFT code, 6 runs (107 atoms): 244 to 1,217 s each on 16 vCPUs (AMD EPYC, Intel Xeon).", "levels of the glass in our DFT code, once with HSE06 and twice with dielectric-dependent PBE0, 6 runs (107 atoms): 232 to 484 s each on 16 vCPUs (AMD EPYC, Intel Xeon).", "melt and quench of the insulator on the channel with PET-MAD, 10 runs (226 atoms): 833 to 1,445 s each on 16 vCPUs (AMD EPYC).", "r²SCAN relaxation of the stack in our DFT code, 10 runs (226 atoms): 252 to 714 s each on 16 vCPUs (AMD EPYC, Intel Xeon)."]}